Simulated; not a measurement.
{"formula": "Zr3SnO8", "space_group": "P-43m", "property": "lattice thermal conductivity", "of": {"temperature_K": 300}, "method": {"name": "the phonons' Boltzmann equation with three-phonon, four-phonon and isotope scattering, and wave-like tunnelling between branches, on forces from r²SCAN", "program": "The DFT code, phono3py 4.13 and FourPhonon 1.3, with our own scripts for the force constants", "known_error": "In our test of r²SCAN near 300 K on 44 crystals that are bonded in three dimensions, it lay typically 13% above single crystals' measured values and 50% above polycrystals', and one in ten was off by a factor of 2."}, "notes": ["The crystal is taken as perfectly ordered, and any mixing of its elements on one kind of site, as in a solid solution, would usually lower the conductivity, and greatly if their masses differ widely.", "The conductivity is a mean over directions, for the perfect lattice as it is at 0 K, whether or not that survives to this temperature.", "The force constants were fitted to the forces in 62 randomly displaced supercells, with Born charges found by perturbation theory with r²SCAN.", "The strongest bonds set the cubic forces' share, which says little of a loosely held atom.", "The carriers' medians are weighted by the heat that each mode carries, and that of the free path needn't be the product of the other two. These medians follow whichever modes still carry the heat, so more scattering can raise them.", "Branches are counted from the lowest at each wavevector.", "The phonons' mesh has 729 wavevectors, and a listed mode's share of the heat is that of all its equivalent wavevectors together. The modes nearest Γ also stand for the longer waves that the mesh misses, so their shares, and those of the lowest frequencies, depend on the mesh.", "Tunnelling between branches is in the conductivity, and is left out of the shares of the heat and of the medians.", "The grains' walls are taken to scatter every phonon.", "An element's sites are numbered in the order in which the structure lists them.", "Wavevectors q are in the reciprocal axes of the conventional cell.", "The values leave out spin–orbit coupling.", "The remaining notes are on the crystal's structure and ground state.", "The gap in r²SCAN is typically 20 to 30% too narrow, by our tests."], "structure": {"cell": {"a": 5.128}, "sites": [["Zr", "3c", 0, 0.5, 0.5], ["Sn", "1a", 0, 0, 0], ["O", "4e", 0.2219, 0.2219, 0.2219], ["O", "4e", 0.711, 0.711, 0.711]], "relaxed_in": "r²SCAN", "starting_structure": "a calculated one from the Alexandria database"}, "values": {"conductivity_W_per_m_K": 4.2, "isotopically_pure_conductivity_W_per_m_K": 4.2, "conductivity_in_100_nm_grains_W_per_m_K": 3.7, "frequency_below_which_heat_is_carried_in_100_nm_grains_cm-1": {"50%": 123, "90%": 313}, "percent_of_heat_by_the_lowest_three_branches_in_100_nm_grains": 52, "lattice_thermal_diffusivity_mm2_per_s": 1.5, "isochoric_heat_capacity_MJ_per_m3_K": 2.78, "heat_carriers": {"median_free_path_nm": 6.5, "median_speed_km_per_s": 3.1, "median_lifetime_ps": 1.9, "percent_of_heat_capacity_that_carries_half_the_heat": 2.9}, "frequency_below_which_heat_is_carried_cm-1": {"50%": 102, "90%": 296}, "percent_of_heat_by_frequency_cm-1": {"0 to 50": 13, "50 to 100": 36, "100 to 150": 11, "150 to 200": 12, "200 to 250": 12, "250 to 300": 5, "300 to 350": 4, "350 to 400": 2, "over 400": 4}, "percent_of_heat_by_branch": {"1": 16, "2": 21, "3": 21, "4": 1, "5": 1, "6": 2, "7 to 36": 38}, "modes_that_carry_the_most_heat": [{"branch": 3, "at": "q = (1/9, 0, 0)", "equivalent_wavevectors": 6, "frequency_cm-1": 56, "speed_km_per_s": 7.8, "lifetime_ps": 11, "percent_of_heat": 8.6}, {"branch": 3, "at": "q = (1/9, 1/9, 0)", "equivalent_wavevectors": 12, "frequency_cm-1": 67, "speed_km_per_s": 6.0, "lifetime_ps": 5.0, "percent_of_heat": 4.1}, {"branch": 2, "at": "q = (1/9, 1/9, 0)", "equivalent_wavevectors": 12, "frequency_cm-1": 43, "speed_km_per_s": 4.4, "lifetime_ps": 9.1, "percent_of_heat": 4.0}, {"branch": 2, "at": "q = (2/9, 1/9, 0)", "equivalent_wavevectors": 24, "frequency_cm-1": 57, "speed_km_per_s": 4.8, "lifetime_ps": 4.4, "percent_of_heat": 3.6}, {"branch": 2, "at": "q = (2/9, 1/9, 1/9)", "equivalent_wavevectors": 24, "frequency_cm-1": 66, "speed_km_per_s": 3.7, "lifetime_ps": 4.6, "percent_of_heat": 2.2}, {"branch": 1, "at": "q = (1/9, 1/9, 0)", "equivalent_wavevectors": 12, "frequency_cm-1": 26, "speed_km_per_s": 2.8, "lifetime_ps": 10, "percent_of_heat": 1.9}, {"branch": 3, "at": "q = (1/9, 1/9, 1/9)", "equivalent_wavevectors": 8, "frequency_cm-1": 81, "speed_km_per_s": 5.9, "lifetime_ps": 4.0, "percent_of_heat": 1.9}, {"branch": 2, "at": "q = (1/3, 1/9, 0)", "equivalent_wavevectors": 24, "frequency_cm-1": 68, "speed_km_per_s": 4.1, "lifetime_ps": 2.8, "percent_of_heat": 1.6}], "heat_capacity_weighted_anharmonic_linewidth_percent_of_frequency": 3.5, "cubic_forces_at_classical_thermal_displacements_percent_of_harmonic": 12, "four_phonon_percent_of_heat_carrying_phonons_scattering": 11, "tunnelling_percent_of_conductivity": 16}, "ground_state": {"method": "r²SCAN", "program": "dft", "energy_above_hull_meV_per_atom": 48, "magnetic_order": "none"}, "notes_on_the_results": {"notes": ["The conductivity would be 11% higher without four-phonon scattering, and 3% lower in the relaxation-time approximation.", "Our own correction for the longest sound waves, which phono3py's mesh samples poorly, gives 8% of the conductivity.", "Tunnelling isn't calculated again for the mean values without four-phonon scattering, with one isotope of each element and in grains, but is held at 0.67 W/(m K).", "By the fitted force constants, the lowest optical mode at Γ is 115 cm⁻¹, with 54% of its kinetic energy on O (34% on O2 and 20% on O1) and 43% on Sn; and the lowest mode of the waves that double the cell, at X, is 61 cm⁻¹, moving the atoms mostly across the wavevector, with 42% of its kinetic energy on Zr, 30% on Sn and 28% on O (17% on O2 and 11% on O1).", "A separate calculation of its harmonic spectrum, by frozen waves, found no imaginary mode at its own wavevectors."]}, "run_times": {"this_property": ["Drawing of randomly displaced supercells: 2 s on 4 vCPUs (Intel Xeon).", "r²SCAN single point, 51 runs: from 7 s (36 atoms, 2×2×2 k-mesh) to 81 s (60 atoms, 2×2×2 k-mesh) on 4 vCPUs, summing to 22 min.", "r²SCAN single point (60 atoms, 12 k-points): 3 s on one H100 GPU.", "r²SCAN single point, 14 runs: from 6 s (60 atoms, 2×2×2 k-mesh) to 26 s (48 atoms, 12 k-points) on 16 vCPUs, summing to 2.4 min.", "r²SCAN DFPT permittivity and Born charges with their ground state (12 atoms, 5×5×5 k-mesh, further k-points of its own for the field's response): 9 s on 4 vCPUs (AMD EPYC 9R45).", "phono3py and FourPhonon, phonon Boltzmann transport with three-phonon scattering and randomly sampled four-phonon processes, after a fit of force constants to given forces (12 atoms, 729 three-phonon q-points): 70 s on 16 vCPUs (Intel Xeon).", "Together these used 2.4 vCPU-hours and 3 s of an H100."]}}